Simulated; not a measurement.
{"formula": "Hf3Si2", "space_group": "P4/mbm", "property": "lattice thermal conductivity", "of": {"temperature_K": 600}, "method": {"name": "the phonons' Boltzmann equation with three-phonon, four-phonon and isotope scattering but none by electrons, and wave-like tunnelling between branches, on forces from r²SCAN", "program": "The DFT code, phono3py 4.13 and FourPhonon 1.3, with our own scripts for the force constants", "known_error": "In our test on six metals, against the lattice's part in published calculations that have the electrons' scattering, three came within 15% and three were about 2 to 4 times too high, and four carbides and nitrides that we checked for their high values were 4 to 9 times too high."}, "notes": ["The conductivity is a mean over directions, for the perfect lattice as it is at 0 K, whether or not that survives to this temperature.", "The force constants were fitted to the forces in 82 randomly displaced supercells, without the long-range forces of Born charges, which need a gap.", "In r²SCAN the crystal has no gap, or one of under 0.1 eV. Heat that electrons carry, which is most of a good metal's, is left out, and so is their scattering of phonons. In our test, InAs, InSb and black phosphorus, whose calculated gaps are under 0.1 eV, came within 13% of their measured conductivities. Cu, TiC and θ-TaN came within 15% of the lattice's part in published calculations that have that scattering, but W was 4 times as high. Al was about 2 to 3.5 times as high as published even without it.", "The strongest bonds set the cubic forces' share, which says little of a loosely held atom.", "The carriers' medians are weighted by the heat that each mode carries, and that of the free path needn't be the product of the other two. These medians follow whichever modes still carry the heat, so more scattering can raise them.", "Branches are counted from the lowest at each wavevector.", "The phonons' mesh has 1,215 wavevectors, and a listed mode's share of the heat is that of all its equivalent wavevectors together. The modes nearest Γ also stand for the longer waves that the mesh misses, so their shares, and those of the lowest frequencies, depend on the mesh. The four-phonon rates are sampled at random, so the lifetime and share of a mode that is scattered mostly that way can be far off.", "Tunnelling between branches is in the conductivity, and is left out of the shares of the heat and of the medians. Tunnelling isn't calculated again for any figure in grains, with one isotope or without four-phonon scattering.", "The grains' walls are taken to scatter every phonon.", "The heat capacity and the diffusivity too are the vibrations' alone.", "The supercells' electrons are smeared by 0.2 eV, which weakens any anomaly that comes from the Fermi surface.", "Wavevectors q are in the reciprocal axes of the conventional cell.", "The values leave out spin–orbit coupling."], "caution": "Some of these results are doubtful; see the notes after them.", "structure": {"cell": {"a": 7.001, "c": 3.659}, "sites": [["Hf", "2a", 0, 0, 0], ["Hf", "4h", 0.1731, 0.6731, 0.5], ["Si", "4g", 0.3765, 0.8765, 0]], "relaxed_in": "r²SCAN", "starting_structure": "a calculated one from the Materials Project"}, "values": {"conductivity_W_per_m_K": 15, "conductivity_by_axis_W_per_m_K": {"a": 15, "b": 15, "c": 16}, "isotopically_pure_conductivity_W_per_m_K": 16, "conductivity_in_100_nm_grains_W_per_m_K": 8.9, "lattice_thermal_diffusivity_mm2_per_s": 6.9, "isochoric_heat_capacity_MJ_per_m3_K": 2.25, "heat_carriers": {"median_free_path_nm": 72, "median_speed_km_per_s": 2.4, "median_lifetime_ps": 36, "percent_of_heat_capacity_that_carries_half_the_heat": 2.9}, "frequency_below_which_heat_is_carried_cm-1": {"50%": 80, "90%": 121}, "percent_of_heat_by_frequency_cm-1": {"0 to 40": 12, "40 to 60": 17, "60 to 80": 20, "80 to 100": 15, "100 to 120": 24, "120 to 140": 9, "over 140": 2}, "percent_of_heat_by_branch": {"1": 20, "2": 14, "3": 26, "4": 7, "5": 10, "6": 6, "7 to 30": 17}, "modes_that_carry_the_most_heat": [{"branch": 3, "at": "q = (1/9, 0, 0)", "equivalent_wavevectors": 4, "frequency_cm-1": 28, "speed_km_per_s": 5.2, "lifetime_ps": 100, "percent_of_heat": 2.3}, {"branch": 3, "at": "q = (2/9, 1/9, 1/15)", "equivalent_wavevectors": 16, "frequency_cm-1": 68, "speed_km_per_s": 4.6, "lifetime_ps": 36, "percent_of_heat": 1.8}, {"branch": 3, "at": "q = (1/9, 0, 1/15)", "equivalent_wavevectors": 8, "frequency_cm-1": 42, "speed_km_per_s": 5.0, "lifetime_ps": 43, "percent_of_heat": 1.8}, {"branch": 3, "at": "q = (0, 0, 1/15)", "equivalent_wavevectors": 2, "frequency_cm-1": 27, "speed_km_per_s": 4.4, "lifetime_ps": 140, "percent_of_heat": 1.4}, {"branch": 3, "at": "q = (2/9, 1/9, 0)", "equivalent_wavevectors": 8, "frequency_cm-1": 59, "speed_km_per_s": 4.6, "lifetime_ps": 52, "percent_of_heat": 1.4}, {"branch": 3, "at": "q = (1/9, 1/9, 0)", "equivalent_wavevectors": 4, "frequency_cm-1": 38, "speed_km_per_s": 4.9, "lifetime_ps": 73, "percent_of_heat": 1.3}, {"branch": 3, "at": "q = (1/9, 1/9, 1/15)", "equivalent_wavevectors": 8, "frequency_cm-1": 50, "speed_km_per_s": 4.9, "lifetime_ps": 37, "percent_of_heat": 1.2}, {"branch": 3, "at": "q = (2/9, 0, 1/15)", "equivalent_wavevectors": 8, "frequency_cm-1": 63, "speed_km_per_s": 4.7, "lifetime_ps": 39, "percent_of_heat": 1.1}], "heat_capacity_weighted_anharmonic_linewidth_percent_of_frequency": 0.51, "cubic_forces_at_classical_thermal_displacements_percent_of_harmonic": 17, "four_phonon_percent_of_heat_carrying_phonons_scattering": 22, "tunnelling_percent_of_conductivity": 1}, "ground_state": {"method": "r²SCAN", "program": "dft", "energy_above_hull_meV_per_atom": 0, "magnetic_order": "none"}, "notes_on_the_results": {"notes": ["Its phonons live so long that scattering by electrons, which is left out, may well dominate. So the conductivity may be several times too high, and fall too fast with temperature.", "The conductivity would be 52% higher without four-phonon scattering, and 2% lower in the relaxation-time approximation. The rise without four-phonon scattering is more than those collisions' share suggests, partly since it rests on modes with little other scattering, which are sampled coarsely.", "Our own correction for the longest sound waves, which phono3py's mesh samples poorly, gives 5% of the conductivity.", "A separate calculation of its harmonic spectrum, by frozen waves, found no imaginary mode at its own wavevectors."]}, "run_times": {"this_property": ["Drawing of randomly displaced supercells: 1 s on 4 vCPUs (AMD EPYC).", "r²SCAN single point, 86 runs: from 32 s (30 atoms, 48 k-points) to 4.2 min (50 atoms, 4×4×4 k-mesh) on 16 vCPUs, summing to 2.1 h.", "phono3py and FourPhonon, phonon Boltzmann transport with three-phonon scattering and randomly sampled four-phonon processes, after a fit of force constants to given forces (10 atoms, 1,215 three-phonon q-points): 4.7 min on 16 vCPUs (Intel Xeon).", "Together these used 35 vCPU-hours."]}}